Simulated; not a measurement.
{"property": "adsorption energy", "adsorbate": "EtOH", "adsorbate_name": "ethanol", "adsorbate_formula": "C2H6O", "surface": "bare tetragonal SrTiO₃(001), SrO-ended", "series": ["Adsorption of water and the alcohols, ROH, on bare tetragonal SrTiO₃(001), SrO-ended, changing the group R", "Adsorption of EtOH on bare TiO₂ and SrTiO₃, changing the form and face"], "definition": "The energy of the slab with one adsorbate, less those of the relaxed clean slab and the free adsorbate, so that a negative one means binding. It has no zero-point, thermal or spin–orbit term.", "method": "Plane-wave PAW DFT, with a dipole correction and Gaussian smearing of 0.01 eV, extrapolated to none. r²SCAN+rVV10 relaxed the slabs at a cutoff of 570 eV with a shifted 2×2 mesh. rev-vdW-DF2, RPBE-D3, HSE06-D3 and ωB97M-V are self-consistent single points on those structures, at 510 eV (570 for ωB97M-V). D3 is the dftd3 library's, with zero damping for RPBE and Becke–Johnson damping for HSE06. The free adsorbate is in a box, at Γ, relaxed from a conformer that the learned potential OrbMol chose. The DFT code's cutoffs are the middle of a smooth edge, and its single points have its search for lower electronic states. The slab's runs have no spin, and that with the adsorbate was tested for a magnetic state.", "slab": "The slab was cut from the bulk crystal, with 5 planes, of which the lowest 2 are held. Its back is bare and relaxed. Its cell has 24 Sr, 56 O and 16 Ti, and one adsorbate on one side, which is 0.83 per nm².", "search": "The learned potential PET-MAD with D3 proposed poses from 80 starts and 48 further moves, and a second search proposed other sites for a product. DFT took a few steps in 19 trials, and went on to relax 6. The search was for the whole molecule, and didn't look for its reactions, whose products may lie much lower. Starts were put in contact, so a barrier may lie between the gas and a structure here.", "known_errors": "Against 25 measured energies of small molecules on bare MgO, TiO₂ and ZnO, r²SCAN+rVV10 passed our check. It missed them by 0.12 eV on average (20% of their mean), always binding too strongly, and changes between like cases by 0.08 eV (23%). The other methods' errors in the energies were 9% in rev-vdW-DF2, 17% in RPBE-D3, 24% in HSE06-D3 and 19% in ωB97M-V. None of those adsorbates split or took the slab's atoms, so this case counts as unchecked. In 76 adsorptions of molecules on silicon and, less often, its oxide and nitride, mostly weak ones, the mean differences from our values corrected to CCSD(T) were 8% (0.05 eV) for r²SCAN+rVV10, 10% for rev-vdW-DF2, 12% for ωB97M-V, 15% for RPBE-D3 and 17% for HSE06-D3. In 70 random cases, two searches that were at least as thorough as this one differed by over 0.05 eV in five (by up to 1.2 eV, or about 50%), and in a sixth only one of them found a minimum with the molecule whole. So a lower structure is missed in a few per cent or more. In 25 cases, 1.3 to 2 times the area moved the energy by 0.02 eV on average (1%), and 0.19 at most. In 27 cases on nine crystalline faces, a slab half as thick again moved it by 0.01 eV on average (1%) and 0.08 at most, but on rutile TiO₂(110) the thickness moved it by up to 0.3 eV (12%).", "notes": ["This slab is the plain cut of the crystal's low-temperature form, and leaves out any reconstruction of the real face."], "outcome": "No start stayed whole when DFT relaxed it, even one that began with no bond to the surface, so there is no value for the whole adsorbate. The rest is for the lowest product of those starts or of the same at other sites, which needn't be the lowest that there is.", "energy_of_that_product_eV": {"r²SCAN+rVV10": -1.61, "rev-vdW-DF2": -1.46, "RPBE-D3": -1.56, "HSE06-D3": -1.69, "ωB97M-V": -1.6}, "agreement": "The 5 functionals agree on the sign. They span 0.23 eV, or 14% of r²SCAN+rVV10's value.", "in_r²SCAN+rVV10": {"geometry": {"about": "A bond here is a distance within 0.4 Å of the sum of two covalent radii, or 0.3 Å with H.", "binding": "It is split into C2H5O (bonded to the surface's Sr) and H (bonded to the surface's O). Within the adsorbate 1 O–H bond opened.", "bonds_to_the_surface": {"adsorbate O (which had bonds to 1 C and 1 H) to surface Sr (which had bonds to 8 O)": {"ang": [2.54, 2.56], "bond_index_ICOBI": [0.12, 0.13]}, "adsorbate H (which had bonds to 1 O) to surface O (which had bonds to 4 Sr and 1 Ti)": {"ang": [0.98], "bond_index_ICOBI": [0.71]}}, "hydrogen_bonds_ang": [{"surface O–H···O": 1.64}], "height_of_its_lowest_O_over_the_outermost_O_and_Sr_ang": 1.65, "its_most_changed_bonds_free_and_adsorbed_ang": {"C–O": [[1.426, 1.385]], "C–C": [[1.509, 1.526]], "C–H": [[1.098, 1.114], [1.098, 1.106], [1.09, 1.095], [1.09, 1.095]]}, "largest_move_in_the_slab_but_for_H_ang": {"O": 0.49}, "shortest_distance_to_its_periodic_images_ang": 7.64}, "rVV10's_term_within_the_whole_eV": -0.2, "bader_charges_e": {"net_on_the_adsorbate's_atoms": -0.22, "at_its_closest_bonds_before_and_after": {"adsorbate O (which had bonds to 1 C and 1 H)": [-1.11, -1.3], "surface Sr (which had bonds to 8 O)": [1.61, 1.63], "adsorbate H (which had bonds to 1 O)": [0.56, 0.61], "surface O (which had bonds to 4 Sr and 1 Ti)": [-1.39, -1.42]}}, "dipole_of_the_free_adsorbate_debye": 1.54, "shift_of_the_vacuum_level_on_adsorption_eV": 0.5, "structure": {"about": "In Å, from the slab's nearest atom, with z along the outward normal.", "cell_ang": [[11.005, 0.0, 0.0], [0.0, 11.005, 0.0], [0.0, 0.0, 29.0]], "adsorbate": ["C 3.41 1.74 2.90", "C 2.00 2.18 2.52", "O 1.54 1.53 1.39", "H 4.10 1.98 2.08", "H 3.44 0.66 3.07", "H 3.77 2.24 3.80", "H 1.34 2.00 3.39", "H 2.02 3.28 2.38", "H 0.47 0.48 0.72"], "nearest_atoms_of_the_slab": ["O 0.00 0.00 0.00", "Sr 0.38 3.10 -0.24", "Sr 3.12 0.35 -0.23", "O 3.26 3.28 -0.24", "Ti 0.31 0.31 -2.21", "O 1.72 1.62 -1.90", "Sr -2.49 0.27 -0.37", "Sr 0.28 -2.49 -0.36", "Sr 5.84 3.11 -0.38", "O 5.81 0.31 -0.19", "O -0.98 1.74 -2.05", "O 1.61 -1.10 -2.07", "O -1.12 -0.99 -2.18"]}}, "orbital_levels_from_the_vacuum_eV": {"about": "A thin slab's edges differ from a thick crystal's, and may be those of either face. An empty level within 1.2 eV of the vacuum is left out.", "r²SCAN+rVV10": {"clean_slab_over_the_whole_zone": {"highest_filled": -4.12, "lowest_empty": -1.72}, "free_adsorbate": {"highest_filled": -6.51}, "clean_slab_on_the_mesh": {"highest_filled": -4.13, "lowest_empty": -1.39}, "with_the_adsorbate_on_the_mesh": {"highest_filled": -4.59, "lowest_empty": -1.87, "shares_of_those_on_the_adsorbate": [0.15, 0.0]}}, "HSE06": {"clean_slab_over_the_whole_zone": {"highest_filled": -4.76, "lowest_empty": -1.23}, "free_adsorbate": {"highest_filled": -7.46}, "with_the_adsorbate_on_the_mesh": {"highest_filled": -5.25, "lowest_empty": -1.39, "shares_of_those_on_the_adsorbate": [0.02, 0.0]}}}, "runs_below": "They are those on the slab with its adsorbate, and any that ran out of memory. The references' had like inputs, and are left out with their warnings. The first steps were stopped after six on purpose, which the DFT code can call a failure.", "run_times": ["search for poses with the learned potential PET-MAD-S 1.6.0 and D3 (105 atoms): 1,936 s on 16 vCPUs (AMD EPYC).", "r²SCAN+rVV10 first steps from several poses in the DFT code, 6 runs (105 atoms): 317 to 1,165 s each on 8 vCPUs (AMD EPYC, Intel Xeon).", "r²SCAN+rVV10 relaxation, 6 runs (105 atoms): 826 to 2,786 s each on 8 vCPUs (AMD EPYC, Intel Xeon).", "relaxations with a learned potential, and not DFT (105 atoms): 45 s on one shared H100.", "r²SCAN+rVV10 single point, 2 runs (105 atoms): 419 to 515 s each on 16 vCPUs (Intel Xeon).", "rev-vdW-DF2 and RPBE single points (105 atoms): 147 s on 8 vCPUs (AMD EPYC).", "run in the DFT code that needed more memory, 2 runs: 916 to 2,439 s each on 8 vCPUs (AMD EPYC, Intel Xeon).", "HSE06 single point (105 atoms): 680 s on 16 vCPUs (AMD EPYC).", "ωB97M-V single point (105 atoms): 3,184 s on 16 vCPUs (AMD EPYC)."]}